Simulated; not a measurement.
{"formula": "Ba3Zn4Ga4", "space_group": "Immm", "property": "relaxed structure and formation energy", "method": {"name": "r²SCAN", "program": "dft", "known_error": "On alloys and other crystals with few anions or none in our tests, it missed measured formation enthalpies by 0.05 eV per atom and volumes by 1.5% on average. Its competing phases and elements may have used any of our builds. Put on one zero, their energies agreed within 0.13 meV per atom in nine of ten, but about one magnetic run in fifty ended in another state."}, "notes": ["A learned potential took the relaxation's first steps, and DFT finished it. No distortion of lower symmetry was looked for, except any that an order of spins or orbitals brings, so the crystal may be unstable against one.", "The hull is built from a list of measured and predicted phases of these elements, in the same method. Most of those were relaxed by a learned potential and then loosely by DFT, which in a few left the potential's cell as it was.", "The states at the Fermi level are averaged over about 0.1 eV.", "A label such as Ba1 counts that element's sites, in the structure's order.", "The formation energy is relative to bcc Ba, hcp Zn and α-Ga.", "Our list of phases has no other structure of this formula, so none was compared."], "values": {"formation_energy_eV_per_atom": -0.371, "energy_above_hull_meV_per_atom": 62, "cohesive_energy_eV_per_atom": 2.49, "band_gap_eV": 0.0, "states_at_fermi_level_per_eV_per_atom": 0.67, "unenhanced_sommerfeld_coefficient_mJ_per_K2_per_mol_of_atoms": 1.57, "density_g_per_cm3": 5.64, "volume_Å3_per_atom": 25.49, "magnetic_order": "none", "dimensions_of_bonding": 3, "is_polar": false, "nearest_neighbours_Å": {"Ga–Ga": 2.58, "Zn–Ga": 2.63, "Ba–Zn": 3.44}, "neighbours": {"Ba1": "4 Zn at 3.51 Å and 8 Ga at 3.51 Å", "Ba2": "8 Zn (2 at 3.44, 2 at 3.49 and 4 at 3.55 Å) and 6 Ga (4 at 3.50 and 2 at 3.58 Å)", "Zn1": "4 Ga (2 at 2.63 and 2 at 2.69 Å), 4 Zn at 3.27 Å and 4 Ba (2 at 3.44 and 2 at 3.49 Å)", "Zn2": "3 Ga (2 at 2.63 and 1 at 2.64 Å) and 6 Ba (2 at 3.51 and 4 at 3.55 Å)", "Ga1": "1 Ga at 2.58 Å, 2 Zn at 2.63 Å and 6 Ba (4 at 3.51 and 2 at 3.58 Å)", "Ga2": "5 Zn (2 at 2.63, 1 at 2.64 and 2 at 2.69 Å) and 4 Ba at 3.50 Å"}, "lowest_mixture_of_other_formulas": [{"formula": "BaGa2", "space_group": "P6/mmm", "share_of_atoms": 0.464, "formation_energy_eV_per_atom": -0.577, "structure_is_from": "the Materials Project"}, {"formula": "BaZn5", "space_group": "Cmcm", "share_of_atoms": 0.436, "formation_energy_eV_per_atom": -0.26, "structure_is_from": "the Materials Project"}, {"formula": "Ba5Ga6", "space_group": "P6_3/mcm", "share_of_atoms": 0.1, "formation_energy_eV_per_atom": -0.515, "structure_is_from": "the Materials Project"}], "energy_above_that_mixture_meV_per_atom": 62}, "structure": {"cell": {"a": 4.546, "b": 4.69, "c": 26.3}, "sites": [["Ba", "2a", 0, 0, 0], ["Ba", "4j", 0.5, 0, 0.1518], ["Zn", "4i", 0, 0, 0.25], ["Zn", "4j", 0.5, 0, 0.4008], ["Ga", "4i", 0, 0, 0.451], ["Ga", "4j", 0.5, 0, 0.3004]], "relaxed_in": "r²SCAN", "before_relaxation": {"source": "a calculated one from the Alexandria database", "space_group": "Immm", "cell": {"a": 4.581, "b": 4.721, "c": 26.664}, "sites": [["Ba", "2a", 0, 0, 0], ["Ba", "4j", 0.5, 0, 0.1517], ["Zn", "4i", 0, 0, 0.2494], ["Zn", "4j", 0.5, 0, 0.4007], ["Ga", "4i", 0, 0, 0.4504], ["Ga", "4j", 0.5, 0, 0.3007]]}}, "notes_on_the_results": {"notes": ["The relaxed crystal is itself among the listed phases, one from Alexandria.", "No lower state came from starting with parallel spins."]}, "run_times": {"relaxation_and_ground_state": ["The learned potential PET-MAD, first guess at the structure, which DFT may not use (11 atoms): 14 s on 4 vCPUs (Intel Xeon).", "r²SCAN single point, 5 runs (11 atoms): from 10 s (120 k-points, light settings) to 27 s (324 k-points) on 4 vCPUs (AMD EPYC), summing to 92 s.", "r²SCAN relaxation (11 atoms, 128 k-points, 4 steps): 14 s on 16 vCPUs (AMD EPYC).", "r²SCAN single point with band energies (11 atoms, 200 k-points, bands at 142 k-points): 15 s on 16 vCPUs (AMD EPYC).", "Together these used 15 vCPU-minutes."]}}